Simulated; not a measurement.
{"material": "amorphous Zr₀.₆Sc₀.₄O₁.₈ on InAs", "family": "amorphous insulators on silicon, germanium and other cubic channels", "design": {"channel": "InAs", "host": "Zr", "guest": "Sc", "share": 0.4, "nitrogen": 0}, "what": "one periodic stack of amorphous Zr₀.₆Sc₀.₄O₁.₈ and InAs(001), with two interfaces", "formula": "In48Sc22Zr33As40O111", "method": "A stack is periodic, with two abrupt interfaces on InAs(001), and has no native oxide, interlayer, hydrogen or fixed charge. Both of the channel's faces end in In. The insulator has just enough extra anions to take the electrons of the faces' cut bonds. The insulator was melted and quenched between the faces by the learned potential PET-MAD, with every mass set to 25 u, under restraints that keep the channel whole, its back bonds free of anions, the anions apart and the film unpolarised. Then r²SCAN relaxed it for up to about eight steps at one k-point, with the channel's inner planes held, and lined up the two sides by the potentials at their atoms. The insulator's edges are medians over 6 cells of the glass alone, which PET-MAD quenched and r²SCAN relaxed. They are from PBE0 with 1/ε∞ of exact exchange, in one snapshot of PET-MAD's zero-point and 300 K vibrations. The channel's edges are HSE06's at r²SCAN's lattice, with the valence edge raised as spin–orbit coupling raises r²SCAN's. The code is our DFT code, but for the channel's lattice and spin–orbit shift and the glass's ε∞, which are VASP's.", "check_against_measurements": {"summary": "This method failed its check, against internal photoemission from one group on 12 channels and photoemission from seven groups on silicon. Between channels, a change in the insulator's conduction edge over the channel's valence edge was 0.68 eV off (root mean square), where 0.5 was allowed and predicting no change gives 0.70. A change of insulator was 0.69 eV off for electrons, against 0.64, and 0.87 for holes, against 0.92. Without silica, both were about twice as far off as predicting no change. Against internal photoemission, the conduction edges of insulators other than silica lay 0.5 eV too low on silicon, on average, and 0.5 eV too high on germanium. Barriers for holes were 0.7 eV too high on average, and Al₂O₃'s and HfO₂'s on silicon 0.9 to 2.3 eV too high. Nine of the alloy channels weren't compared, SiGe among them. The channel's gap, which the barrier for electrons subtracts, is unchecked, as are the density, the permittivity and the bonds.", "properties": {}}, "caveats": ["The potential feels no long-range field, and it sets where the ions near the interface end up, and so the interface's dipole. Melting eight pairs again in r²SCAN moved their mean barriers by up to 0.7 eV, and the standard errors leave that out.", "A stack has a gap if r²SCAN gives it over 0.3 eV at its one k-point. The others are averaged in, and the mean is unsound if they are the majority.", "By our own rule, a cell is partly crystallised if its cations' strongest Bragg peak is over half a perfect crystal's. Glassy ones have 0.15 to 0.4 of it, and some lie between.", "The hybrid's gaps of these glasses can miss those of real films by about 2 eV either way. Silica's is 9.9 eV against a measured 8.9 (Afanas'ev and Stesmans, 2000)."], "this_stack": {"electron_barrier_ev": 2.982, "hole_barrier_ev": 2.475, "r2scan_gap_at_one_k_point_ev": 1.201}, "mean_of_all_stacks": {"electron_barrier_ev": 3.135, "hole_barrier_ev": 2.322, "percent_with_a_gap": 100.0}, "partly_crystallised": false, "strongest_bragg_peak_of_the_cations": 0.236, "mean_atom_of_the_channel_faces": {"bonds_to_insulator_anions": 2.312, "bonds_to_insulator_cations": 0.0, "bonds_along_the_face": 0.0, "share_with_under_four_bonds": 0.0}, "largest_force_left_ev_angstrom": 0.072, "quench_ps": 13.8, "structure_from_learned_potential": {"lattice_angstrom": [[12.219, 0.0, 0.0], [0.0, 12.219, 0.0], [0.0, 0.0, 32.807]], "sites_fractional": [["In", 0.0433, 0.0422, 0.4658], ["In", 0.2473, 0.2541, 0.4828], ["In", 0.9953, 0.458, 0.4766], ["In", 0.3083, 0.7858, 0.4586], ["In", 0.5359, 0.0322, 0.4604], ["In", 0.762, 0.2525, 0.4633], ["In", 0.4935, 0.4538, 0.4684], ["In", 0.7918, 0.7746, 0.4711], ["As", 0.1369, 0.3723, 0.4235], ["As", 0.3801, 0.1426, 0.4231], ["As", 0.138, 0.8822, 0.4202], ["As", 0.3964, 0.6175, 0.4226], ["As", 0.6356, 0.3749, 0.4168], ["As", 0.8893, 0.1278, 0.4182], ["As", 0.6467, 0.8789, 0.4196], ["As", 0.8907, 0.6196, 0.4269], ["In", 0.0098, 0.2588, 0.3721], ["In", 0.2612, 0.0114, 0.3739], ["In", 0.0047, 0.751, 0.3754], ["In", 0.2539, 0.5047, 0.3745], ["In", 0.5022, 0.2519, 0.372], ["In", 0.7581, 0.0045, 0.3712], ["In", 0.5131, 0.756, 0.3734], ["In", 0.7598, 0.5126, 0.3742], ["As", 0.125, 0.125, 0.3259], ["As", 0.375, 0.375, 0.3259], ["As", 0.125, 0.625, 0.3259], ["As", 0.375, 0.875, 0.3259], ["As", 0.625, 0.125, 0.3259], ["As", 0.875, 0.375, 0.3259], ["As", 0.625, 0.625, 0.3259], ["As", 0.875, 0.875, 0.3259], ["In", 0.0, 0.0, 0.2793], ["In", 0.25, 0.25, 0.2793], ["In", 0.0, 0.5, 0.2793], ["In", 0.25, 0.75, 0.2793], ["In", 0.5, 0.0, 0.2793], ["In", 0.75, 0.25, 0.2793], ["In", 0.5, 0.5, 0.2793], ["In", 0.75, 0.75, 0.2793], ["As", 0.125, 0.375, 0.2328], ["As", 0.375, 0.125, 0.2328], ["As", 0.125, 0.875, 0.2328], ["As", 0.375, 0.625, 0.2328], ["As", 0.625, 0.375, 0.2328], ["As", 0.875, 0.125, 0.2328], ["As", 0.625, 0.875, 0.2328], ["As", 0.875, 0.625, 0.2328], ["In", 0.0, 0.25, 0.1862], ["In", 0.25, 0.0, 0.1862], ["In", 0.0, 0.75, 0.1862], ["In", 0.25, 0.5, 0.1862], ["In", 0.5, 0.25, 0.1862], ["In", 0.75, 0.0, 0.1862], ["In", 0.5, 0.75, 0.1862], ["In", 0.75, 0.5, 0.1862], ["As", 0.125, 0.125, 0.1397], ["As", 0.375, 0.375, 0.1397], ["As", 0.125, 0.625, 0.1397], ["As", 0.375, 0.875, 0.1397], ["As", 0.625, 0.125, 0.1397], ["As", 0.875, 0.375, 0.1397], ["As", 0.625, 0.625, 0.1397], ["As", 0.875, 0.875, 0.1397], ["In", 0.9952, 0.0074, 0.0916], ["In", 0.2434, 0.2569, 0.0941], ["In", 0.9956, 0.5042, 0.0881], ["In", 0.24, 0.7557, 0.0929], ["In", 0.4955, 0.0069, 0.0944], ["In", 0.7451, 0.258, 0.091], ["In", 0.4928, 0.5053, 0.0935], ["In", 0.7554, 0.7473, 0.0922], ["As", 0.1302, 0.3757, 0.0412], ["As", 0.3635, 0.1294, 0.049], ["As", 0.1218, 0.884, 0.0443], ["As", 0.3593, 0.624, 0.045], ["As", 0.5959, 0.3695, 0.0459], ["As", 0.8785, 0.1395, 0.0417], ["As", 0.6372, 0.8927, 0.0511], ["As", 0.8595, 0.6234, 0.0366], ["In", 0.0215, 0.2436, 0.9901], ["In", 0.2788, 0.9827, 0.9989], ["In", 0.985, 0.7723, 0.997], ["In", 0.2634, 0.4849, 0.9908], ["In", 0.4563, 0.252, 0.992], ["In", 0.7159, 0.0485, 0.9995], ["In", 0.4952, 0.7657, 0.0158], ["In", 0.6867, 0.5079, 0.9963], ["O", 0.1869, 0.8735, 0.7289], ["Sc", 0.1925, 0.0286, 0.697], ["Zr", 0.3253, 0.6988, 0.5671], ["O", 0.2182, 0.1392, 0.6494], ["O", 0.82, 0.6342, 0.8165], ["O", 0.0226, 0.1808, 0.817], ["Sc", 0.0636, 0.7351, 0.5366], ["O", 0.2359, 0.1685, 0.8014], ["O", 0.6771, 0.7343, 0.5141], ["O", 0.7093, 0.3622, 0.6319], ["O", 0.9327, 0.0326, 0.8833], ["O", 0.5337, 0.6773, 0.6803], ["O", 0.6103, 0.2812, 0.6985], ["Sc", 0.1126, 0.0642, 0.6069], ["Zr", 0.5536, 0.8131, 0.6485], ["Zr", 0.4419, 0.5492, 0.6487], ["Sc", 0.795, 0.9752, 0.8187], ["Zr", 0.2024, 0.5451, 0.7836], ["O", 0.6244, 0.9663, 0.5114], ["Zr", 0.7298, 0.3771, 0.5739], ["Sc", 0.4819, 0.3588, 0.7315], ["O", 0.9399, 0.7627, 0.7538], ["O", 0.8241, 0.8531, 0.8615], ["Zr", 0.1179, 0.0604, 0.7994], ["O", 0.7844, 0.2239, 0.5539], ["O", 0.5812, 0.4766, 0.5249], ["Sc", 0.9213, 0.9494, 0.5502], ["Zr", 0.6578, 0.1037, 0.5514], ["O", 0.4286, 0.1716, 0.6288], ["Zr", 0.6794, 0.2213, 0.9225], ["O", 0.0213, 0.2084, 0.6033], ["O", 0.0949, 0.4546, 0.6075], ["O", 0.3844, 0.6889, 0.6232], ["O", 0.6571, 0.9207, 0.9472], ["Sc", 0.4626, 0.6566, 0.7385], ["O", 0.1034, 0.6975, 0.9625], ["O", 0.1714, 0.6407, 0.5715], ["O", 0.2205, 0.7778, 0.5138], ["O", 0.3548, 0.2831, 0.6976], ["O", 0.3065, 0.6759, 0.7646], ["O", 0.6335, 0.661, 0.8818], ["O", 0.195, 0.0857, 0.4919], ["O", 0.4486, 0.9841, 0.7934], ["Zr", 0.9835, 0.3336, 0.6423], ["O", 0.4439, 0.7846, 0.8231], ["Sc", 0.5283, 0.0582, 0.8427], ["O", 0.6349, 0.9403, 0.8343], ["Sc", 0.386, 0.148, 0.7755], ["O", 0.3177, 0.0356, 0.7361], ["O", 0.9473, 0.9748, 0.6132], ["O", 0.2507, 0.4729, 0.8405], ["O", 0.7881, 0.0934, 0.9404], ["O", 0.3907, 0.3479, 0.5032], ["Zr", 0.0764, 0.7605, 0.7134], ["O", 0.6759, 0.1211, 0.6244], ["Sc", 0.1516, 0.3073, 0.8335], ["Zr", 0.1392, 0.5249, 0.6723], ["Zr", 0.1314, 0.6753, 0.9066], ["O", 0.0665, 0.5957, 0.7294], ["Sc", 0.6381, 0.7537, 0.9354], ["O", 0.4726, 0.8257, 0.7389], ["O", 0.4388, 0.9237, 0.653], ["O", 0.1026, 0.1414, 0.947], ["O", 0.8816, 0.3417, 0.4966], ["Zr", 0.4898, 0.9874, 0.933], ["O", 0.4638, 0.5221, 0.8836], ["O", 0.7717, 0.5495, 0.5724], ["O", 0.8941, 0.2811, 0.6914], ["O", 0.5374, 0.184, 0.8028], ["Zr", 0.8156, 0.9345, 0.9181], ["O", 0.6522, 0.3934, 0.9455], ["Sc", 0.2443, 0.9477, 0.5294], ["O", 0.0203, 0.3411, 0.8695], ["Sc", 0.2688, 0.1296, 0.91], ["O", 0.3898, 0.0107, 0.8804], ["Zr", 0.5783, 0.2509, 0.6387], ["Zr", 0.9376, 0.5533, 0.5913], ["O", 0.5136, 0.0218, 0.5728], ["O", 0.9676, 0.385, 0.9608], ["O", 0.4551, 0.3751, 0.6311], ["O", 0.5912, 0.669, 0.7774], ["O", 0.3709, 0.3765, 0.9578], ["Sc", 0.2221, 0.3252, 0.7355], ["O", 0.1214, 0.6928, 0.6599], ["O", 0.8503, 0.047, 0.695], ["O", 0.3894, 0.1202, 0.9516], ["O", 0.2347, 0.4831, 0.7249], ["O", 0.3675, 0.3143, 0.7711], ["Zr", 0.4526, 0.6996, 0.8725], ["O", 0.8205, 0.5015, 0.7473], ["O", 0.2217, 0.5266, 0.9281], ["O", 0.2902, 0.7235, 0.8835], ["Sc", 0.8566, 0.9019, 0.7288], ["O", 0.9621, 0.7175, 0.5886], ["O", 0.4668, 0.7016, 0.5317], ["O", 0.9482, 0.9116, 0.9552], ["O", 0.1306, 0.3427, 0.6751], ["O", 0.9271, 0.8286, 0.5071], ["Zr", 0.7564, 0.3518, 0.7215], ["Zr", 0.7891, 0.0053, 0.6369], ["Zr", 0.1845, 0.4648, 0.5583], ["O", 0.3603, 0.8725, 0.5696], ["O", 0.2311, 0.9654, 0.9367], ["O", 0.4291, 0.9048, 0.9849], ["O", 0.9807, 0.6052, 0.8914], ["O", 0.587, 0.0911, 0.8994], ["O", 0.9013, 0.3801, 0.5854], ["Zr", 0.6189, 0.629, 0.5536], ["O", 0.7877, 0.5297, 0.9051], ["Zr", 0.9402, 0.6104, 0.7736], ["O", 0.6043, 0.1675, 0.9766], ["Sc", 0.0409, 0.8321, 0.6261], ["Sc", 0.9198, 0.1469, 0.7364], ["O", 0.09, 0.8951, 0.5621], ["O", 0.5364, 0.5329, 0.5972], ["Zr", 0.8297, 0.6779, 0.8776], ["O", 0.1545, 0.9404, 0.6456], ["Zr", 0.3282, 0.8809, 0.7655], ["O", 0.9693, 0.088, 0.5236], ["Sc", 0.9122, 0.1903, 0.8633], ["O", 0.3414, 0.53, 0.5516], ["O", 0.1041, 0.8358, 0.8909], ["O", 0.7952, 0.2469, 0.7627], ["Zr", 0.5186, 0.8661, 0.5386], ["Zr", 0.3222, 0.4319, 0.895], ["O", 0.1161, 0.3433, 0.5208], ["O", 0.0178, 0.5518, 0.532], ["Sc", 0.9517, 0.2487, 0.5451], ["O", 0.5804, 0.2812, 0.5722], ["O", 0.9638, 0.8426, 0.6821], ["O", 0.1293, 0.3852, 0.7814], ["O", 0.2197, 0.9168, 0.811], ["O", 0.7701, 0.142, 0.8362], ["O", 0.6995, 0.4436, 0.8347], ["O", 0.4021, 0.9108, 0.4908], ["Zr", 0.9276, 0.4287, 0.9074], ["O", 0.2909, 0.3378, 0.5796], ["O", 0.4612, 0.5067, 0.7108], ["Zr", 0.4475, 0.4, 0.564], ["O", 0.2498, 0.06, 0.5735], ["O", 0.2688, 0.2786, 0.8824], ["O", 0.7034, 0.8846, 0.6608], ["O", 0.1591, 0.0484, 0.869], ["O", 0.6284, 0.3983, 0.7632], ["O", 0.6009, 0.3028, 0.8755], ["O", 0.8231, 0.2957, 0.899], ["O", 0.0708, 0.6116, 0.8093], ["O", 0.8017, 0.761, 0.9311], ["O", 0.9551, 0.5045, 0.6529], ["Sc", 0.6693, 0.2772, 0.8157], ["Sc", 0.2557, 0.8961, 0.8712], ["Zr", 0.2965, 0.292, 0.6417], ["O", 0.4928, 0.8165, 0.9117], ["Zr", 0.3812, 0.0227, 0.6101], ["Zr", 0.5777, 0.8444, 0.7875], ["O", 0.2845, 0.4894, 0.6461], ["O", 0.5901, 0.7788, 0.5903], ["O", 0.6377, 0.1642, 0.4921], ["O", 0.0884, 0.1106, 0.736], ["Sc", 0.695, 0.5413, 0.7874], ["O", 0.7281, 0.8894, 0.7662], ["Zr", 0.632, 0.4687, 0.8898], ["O", 0.9182, 0.0037, 0.774], ["O", 0.7696, 0.9908, 0.5716], ["O", 0.5962, 0.6513, 0.9786], ["Zr", 0.0669, 0.9904, 0.9198]]}, "structure_after_r2scan": {"lattice_angstrom": [[12.219, 0.0, 0.0], [0.0, 12.219, 0.0], [0.0, 0.0, 32.807]], "sites_fractional": [["In", 0.0382, 0.0327, 0.4658], ["In", 0.2351, 0.2469, 0.4834], ["In", 0.9786, 0.45, 0.4765], ["In", 0.3017, 0.7816, 0.4586], ["In", 0.532, 0.0197, 0.4564], ["In", 0.7529, 0.2453, 0.4614], ["In", 0.4839, 0.4461, 0.4654], ["In", 0.78, 0.7724, 0.4705], ["As", 0.129, 0.3698, 0.4247], ["As", 0.3735, 0.137, 0.4238], ["As", 0.1345, 0.8784, 0.4195], ["As", 0.3887, 0.6128, 0.4221], ["As", 0.6305, 0.371, 0.4151], ["As", 0.888, 0.1246, 0.4184], ["As", 0.6461, 0.8729, 0.4158], ["As", 0.8832, 0.6159, 0.4273], ["In", 0.0071, 0.2565, 0.3724], ["In", 0.2581, 0.009, 0.3738], ["In", 0.9998, 0.7465, 0.3759], ["In", 0.2485, 0.4999, 0.3746], ["In", 0.4962, 0.2462, 0.3722], ["In", 0.7579, 0.0045, 0.3705], ["In", 0.5071, 0.7502, 0.3732], ["In", 0.7566, 0.5097, 0.3739], ["As", 0.125, 0.125, 0.3259], ["As", 0.375, 0.375, 0.3259], ["As", 0.125, 0.625, 0.3259], ["As", 0.375, 0.875, 0.3259], ["As", 0.625, 0.125, 0.3259], ["As", 0.875, 0.375, 0.3259], ["As", 0.625, 0.625, 0.3259], ["As", 0.875, 0.875, 0.3259], ["In", 0.0, 0.0, 0.2793], ["In", 0.25, 0.25, 0.2793], ["In", 0.0, 0.5, 0.2793], ["In", 0.25, 0.75, 0.2793], ["In", 0.5, 0.0, 0.2793], ["In", 0.75, 0.25, 0.2793], ["In", 0.5, 0.5, 0.2793], ["In", 0.75, 0.75, 0.2793], ["As", 0.125, 0.375, 0.2328], ["As", 0.375, 0.125, 0.2328], ["As", 0.125, 0.875, 0.2328], ["As", 0.375, 0.625, 0.2328], ["As", 0.625, 0.375, 0.2328], ["As", 0.875, 0.125, 0.2328], ["As", 0.625, 0.875, 0.2328], ["As", 0.875, 0.625, 0.2328], ["In", 0.0, 0.25, 0.1862], ["In", 0.25, 0.0, 0.1862], ["In", 0.0, 0.75, 0.1862], ["In", 0.25, 0.5, 0.1862], ["In", 0.5, 0.25, 0.1862], ["In", 0.75, 0.0, 0.1862], ["In", 0.5, 0.75, 0.1862], ["In", 0.75, 0.5, 0.1862], ["As", 0.125, 0.125, 0.1397], ["As", 0.375, 0.375, 0.1397], ["As", 0.125, 0.625, 0.1397], ["As", 0.375, 0.875, 0.1397], ["As", 0.625, 0.125, 0.1397], ["As", 0.875, 0.375, 0.1397], ["As", 0.625, 0.625, 0.1397], ["As", 0.875, 0.875, 0.1397], ["In", 0.9951, 0.0057, 0.0918], ["In", 0.2428, 0.2568, 0.0941], ["In", 0.9923, 0.5039, 0.0881], ["In", 0.2396, 0.7546, 0.0922], ["In", 0.4977, 0.0035, 0.0942], ["In", 0.7443, 0.2588, 0.0914], ["In", 0.4952, 0.5022, 0.0932], ["In", 0.7562, 0.7449, 0.0923], ["As", 0.1207, 0.3673, 0.0416], ["As", 0.3571, 0.1196, 0.0509], ["As", 0.1163, 0.8793, 0.0442], ["As", 0.3534, 0.6132, 0.0456], ["As", 0.5866, 0.3543, 0.0471], ["As", 0.874, 0.1357, 0.0431], ["As", 0.6331, 0.8841, 0.0499], ["As", 0.8487, 0.6112, 0.0375], ["In", 0.0167, 0.2285, 0.9903], ["In", 0.2719, 0.9774, 0.9983], ["In", 0.9764, 0.7578, 0.0015], ["In", 0.2553, 0.4709, 0.9922], ["In", 0.44, 0.2309, 0.9904], ["In", 0.7101, 0.044, 0.0027], ["In", 0.4923, 0.7509, 0.0165], ["In", 0.6706, 0.4884, 0.9951], ["O", 0.1587, 0.8388, 0.7314], ["Sc", 0.1655, 0.002, 0.7017], ["Zr", 0.3174, 0.6895, 0.5644], ["O", 0.1888, 0.1272, 0.6581], ["O", 0.7909, 0.6071, 0.815], ["O", 0.0083, 0.1425, 0.8172], ["Sc", 0.0526, 0.7222, 0.5353], ["O", 0.2309, 0.1448, 0.8136], ["O", 0.6557, 0.7304, 0.5106], ["O", 0.7004, 0.3478, 0.6207], ["O", 0.9179, 0.0128, 0.8898], ["O", 0.5175, 0.6546, 0.6802], ["O", 0.5926, 0.2692, 0.6915], ["Sc", 0.0932, 0.0512, 0.6127], ["Zr", 0.5378, 0.7846, 0.6455], ["Zr", 0.4251, 0.5337, 0.6459], ["Sc", 0.7641, 0.9388, 0.8153], ["Zr", 0.1692, 0.5149, 0.7831], ["O", 0.6296, 0.9533, 0.5065], ["Zr", 0.7213, 0.3613, 0.5617], ["Sc", 0.4606, 0.3323, 0.7245], ["O", 0.8985, 0.7364, 0.7499], ["O", 0.815, 0.8303, 0.8598], ["Zr", 0.1217, 0.0343, 0.8008], ["O", 0.7783, 0.2055, 0.5494], ["O", 0.5743, 0.4614, 0.5217], ["Sc", 0.9116, 0.9399, 0.549], ["Zr", 0.6526, 0.0884, 0.5464], ["O", 0.421, 0.1485, 0.6259], ["Zr", 0.6596, 0.1948, 0.9223], ["O", 0.005, 0.1975, 0.6036], ["O", 0.0757, 0.451, 0.6071], ["O", 0.3895, 0.6868, 0.6194], ["O", 0.6347, 0.8869, 0.9413], ["Sc", 0.4316, 0.6273, 0.7375], ["O", 0.0904, 0.6689, 0.9696], ["O", 0.1621, 0.6362, 0.571], ["O", 0.2107, 0.7728, 0.5129], ["O", 0.3257, 0.2974, 0.6857], ["O", 0.2761, 0.6489, 0.7676], ["O", 0.5991, 0.6282, 0.8799], ["O", 0.1876, 0.0773, 0.4949], ["O", 0.4315, 0.9502, 0.7932], ["Zr", 0.9504, 0.3244, 0.6417], ["O", 0.4036, 0.7578, 0.8239], ["Sc", 0.5101, 0.0232, 0.8446], ["O", 0.6097, 0.8982, 0.8362], ["Sc", 0.3659, 0.1158, 0.7801], ["O", 0.2642, 0.0064, 0.7512], ["O", 0.9326, 0.9631, 0.6125], ["O", 0.2233, 0.4438, 0.8404], ["O", 0.7639, 0.0627, 0.9424], ["O", 0.38, 0.3412, 0.5004], ["Zr", 0.0391, 0.7407, 0.7125], ["O", 0.6626, 0.1054, 0.6202], ["Sc", 0.1323, 0.2805, 0.8336], ["Zr", 0.1193, 0.5121, 0.6702], ["Zr", 0.1124, 0.6485, 0.9128], ["O", 0.0362, 0.5753, 0.727], ["Sc", 0.6177, 0.7232, 0.9309], ["O", 0.4337, 0.7934, 0.7392], ["O", 0.4343, 0.9067, 0.6514], ["O", 0.0974, 0.1132, 0.9524], ["O", 0.855, 0.3451, 0.4987], ["Zr", 0.4724, 0.9505, 0.9328], ["O", 0.4373, 0.4902, 0.8821], ["O", 0.7579, 0.5376, 0.5663], ["O", 0.8626, 0.264, 0.6896], ["O", 0.5136, 0.1534, 0.8072], ["Zr", 0.798, 0.9062, 0.9182], ["O", 0.6364, 0.3785, 0.9445], ["Sc", 0.2189, 0.9409, 0.5337], ["O", 0.9952, 0.3131, 0.8659], ["Sc", 0.2544, 0.1008, 0.9093], ["O", 0.3711, 0.9802, 0.8807], ["Zr", 0.5747, 0.2432, 0.6303], ["Zr", 0.9179, 0.5416, 0.5894], ["O", 0.5116, 0.0022, 0.5669], ["O", 0.9536, 0.3594, 0.9581], ["O", 0.4414, 0.3598, 0.624], ["O", 0.5528, 0.6368, 0.7787], ["O", 0.3559, 0.3577, 0.9588], ["Sc", 0.1967, 0.3074, 0.7256], ["O", 0.0908, 0.6797, 0.659], ["O", 0.8241, 0.0272, 0.6918], ["O", 0.373, 0.092, 0.9533], ["O", 0.2118, 0.4676, 0.7235], ["O", 0.3452, 0.2625, 0.7583], ["Zr", 0.4252, 0.6666, 0.8719], ["O", 0.7872, 0.4748, 0.7462], ["O", 0.2018, 0.5016, 0.9307], ["O", 0.2647, 0.6918, 0.8867], ["Sc", 0.8091, 0.8746, 0.7216], ["O", 0.9474, 0.7058, 0.5854], ["O", 0.4557, 0.6874, 0.5285], ["O", 0.9265, 0.8852, 0.9581], ["O", 0.0885, 0.3406, 0.676], ["O", 0.918, 0.8197, 0.5059], ["Zr", 0.7325, 0.3243, 0.7227], ["Zr", 0.7708, 0.9853, 0.6342], ["Zr", 0.1667, 0.459, 0.5583], ["O", 0.3499, 0.8632, 0.5656], ["O", 0.2194, 0.9372, 0.9383], ["O", 0.4193, 0.8878, 0.9877], ["O", 0.9676, 0.5786, 0.8922], ["O", 0.5634, 0.0659, 0.9014], ["O", 0.89, 0.3696, 0.5805], ["Zr", 0.6089, 0.6153, 0.5512], ["O", 0.7707, 0.5055, 0.899], ["Zr", 0.9048, 0.5838, 0.7695], ["O", 0.596, 0.1622, 0.9792], ["Sc", 0.0201, 0.8148, 0.6259], ["Sc", 0.8927, 0.1123, 0.738], ["O", 0.0789, 0.8857, 0.5626], ["O", 0.5187, 0.524, 0.5926], ["Zr", 0.8244, 0.6527, 0.8747], ["O", 0.1285, 0.9228, 0.6494], ["Zr", 0.2939, 0.8334, 0.7713], ["O", 0.9624, 0.0774, 0.5222], ["Sc", 0.8917, 0.1572, 0.861], ["O", 0.3247, 0.5193, 0.5494], ["O", 0.0832, 0.8088, 0.8978], ["O", 0.7707, 0.2185, 0.7642], ["Zr", 0.5223, 0.8488, 0.5322], ["Zr", 0.2965, 0.406, 0.8959], ["O", 0.0961, 0.3325, 0.5212], ["O", 0.0123, 0.5448, 0.5301], ["Sc", 0.949, 0.2384, 0.5447], ["O", 0.5687, 0.2655, 0.5649], ["O", 0.9307, 0.8234, 0.679], ["O", 0.1191, 0.3502, 0.7786], ["O", 0.1907, 0.8797, 0.8166], ["O", 0.7461, 0.1043, 0.8366], ["O", 0.675, 0.4123, 0.833], ["O", 0.4148, 0.893, 0.4852], ["Zr", 0.9059, 0.3988, 0.905], ["O", 0.2728, 0.3265, 0.5768], ["O", 0.4412, 0.4835, 0.7074], ["Zr", 0.4352, 0.392, 0.5599], ["O", 0.2383, 0.0493, 0.581], ["O", 0.2406, 0.2548, 0.8864], ["O", 0.6887, 0.8622, 0.6612], ["O", 0.1411, 0.0178, 0.8727], ["O", 0.5972, 0.3652, 0.7629], ["O", 0.58, 0.2767, 0.8766], ["O", 0.8041, 0.2633, 0.8983], ["O", 0.0316, 0.5715, 0.8068], ["O", 0.7821, 0.7311, 0.9269], ["O", 0.9206, 0.4931, 0.6488], ["Sc", 0.645, 0.2475, 0.8157], ["Sc", 0.2355, 0.8644, 0.8763], ["Zr", 0.2906, 0.2476, 0.6323], ["O", 0.463, 0.7824, 0.9125], ["Zr", 0.3856, 0.9948, 0.6051], ["Zr", 0.5434, 0.8154, 0.7873], ["O", 0.2655, 0.5093, 0.6436], ["O", 0.5868, 0.7617, 0.5874], ["O", 0.6285, 0.1529, 0.4878], ["O", 0.0592, 0.0779, 0.739], ["Sc", 0.6619, 0.5126, 0.7872], ["O", 0.6871, 0.8579, 0.763], ["Zr", 0.6097, 0.4442, 0.8884], ["O", 0.8684, 0.9731, 0.7683], ["O", 0.7591, 0.9729, 0.5693], ["O", 0.5847, 0.6338, 0.9793], ["Zr", 0.0506, 0.9657, 0.924]]}, "definitions": "The barrier for holes is the channel's valence edge less the insulator's, and that for electrons is the insulator's conduction edge less the channel's. By our own rule, the glass's valence edge passes over one filled level for every 20 anions, which in oxides usually puts it 0.2 to 0.7 eV under the highest, and with nitrogen can put it further. Its conduction edge passes over up to as many empty levels that are spread over fewer than ten atoms.", "run_times": ["r²SCAN and HSE06 on the channel's crystal in our DFT code (8 atoms): 52 s on 16 vCPUs (AMD EPYC).", "melt, quench and vibrations of the glass with PET-MAD, 6 runs (98 atoms): 1,811 to 2,428 s each on 4 vCPUs (AMD EPYC).", "r²SCAN relaxation of the glass in our DFT code, 6 runs (98 atoms): 125 to 551 s each on 16 vCPUs (AMD EPYC, Intel Xeon).", "levels of the glass in our DFT code, once with HSE06 and twice with dielectric-dependent PBE0, 6 runs (98 atoms): 196 to 336 s each on 16 vCPUs (AMD EPYC, Intel Xeon).", "melt and quench of the insulator on the channel with PET-MAD, 10 runs (254 atoms): 724 to 1,426 s each on 16 vCPUs (AMD EPYC, Intel Xeon).", "r²SCAN relaxation of the stack in our DFT code, 10 runs (254 atoms): 342 to 1,064 s each on 16 vCPUs (AMD EPYC, Intel Xeon)."]}